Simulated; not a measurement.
{"formula": "WFeRu2", "space_group": "P4/mmm", "property": "Mössbauer parameters", "of": {"nucleus": "99Ru"}, "method": {"name": "r²SCAN", "program": "dft", "known_error": "In our tests its isomer shifts missed 11 measured ones by 0.06 mm/s on average, of a range of 1.9."}, "notes": ["The parameters are for atoms at rest. Velocities are for the γ ray of 89.4 keV. The coupling is eQVzz, for the excited level's tabulated quadrupole moment Q of +231 mb (Stone, IAEA, INDC(NDS)-0833, 2021).", "The hyperfine field rests on the calculated magnetic order, leaves out its orbital and dipolar parts, which can be as large, and isn't given as a value. In our tests on two oxides, with parallel spins, it was 0.9 and 2.9 times the measured one.", "The isomer shift is against Ru metal, from the density at the nucleus by a straight line that is fitted to the measured shifts of 11 sites. Four of those are complex ions, which we calculated in salts of our own choice. We haven't compared this nucleus's calculated couplings with measured ones.", "Spin–orbit coupling is left out, which can move the gradients at and beside W. In our tests it moved some heavy elements' by next to nothing, and Bi's in Bi₂Se₃ by over half.", "The gradients are those of the magnetic state, whose order, uneven filling of the orbitals or slight distortion can give a site a gradient or an asymmetry that the structure's symmetry forbids.", "The remaining notes are on the crystal's structure and ground state.", "r²SCAN puts the magnetic metals Cr, Fe and Co too low in energy beside many of their compounds, so one that has been made can seem unstable, most of all where that element is among its competing phases.", "r²SCAN can give a metal moments that are too large, or that the real one lacks, and can choose the wrong order."], "caution": "The crystal's structure or ground state is in some doubt; see the notes after the results.", "structure": {"cell": {"a": 3.921, "c": 3.563}, "sites": [["W", "1a", 0, 0, 0], ["Fe", "1c", 0.5, 0.5, 0], ["Ru", "2e", 0, 0.5, 0.5]], "relaxed_in": "r²SCAN", "starting_structure": "a calculated one from the Alexandria database"}, "values": {"sites": {"Ru": {"isomer_shift_mm_per_s": 0.01, "quadrupole_coupling_mm_per_s": 0.41, "Vzz_1e21_V_per_m2": 5.26, "asymmetry": 0.42, "Vzz_axis": "along c", "contact_hyperfine_field_T": null}}}, "ground_state": {"method": "r²SCAN", "program": "dft", "energy_above_hull_meV_per_atom": 104, "magnetic_order": "antiferromagnetic"}, "notes_on_the_results": {"notes": ["At Ru the calculation gives a contact hyperfine field of zero.", "By Löwdin's projections, Ru's d orbitals hold 7.35 electrons, and dxy + dx²−y² − (dxz + dyz)/2 − dz² is −0.01, with z along the axis of Vzz. These counts move charge from anions to cations, so they compare only between sites with like neighbours, and to about 0.03 electron. A positive imbalance makes Vzz more positive, but uneven p orbitals, which aren't counted, often outweigh it.", "The remaining notes are on the crystal's structure and ground state.", "Against the structure on which the magnetic orders were first compared, the lowest one's relaxation strains the crystal by up to 3.5%."]}, "run_times": {"this_property": ["r²SCAN single point with electric field gradients, 2 runs (8 atoms, spin-polarised): 26 s (1,664 k-points) and 62 s (3,630 k-points) on 16 vCPUs (AMD EPYC).", "r²SCAN single point (8 atoms, 1,872 k-points, spin-polarised): 40 s on 16 vCPUs (AMD EPYC).", "Together these used 34 vCPU-minutes."]}}